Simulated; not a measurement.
{"formula": "LaMg6In2", "space_group": "P4/mmm", "property": "Bader charges", "method": {"name": "r²SCAN, with Bader's analysis of the density", "program": "our DFT code", "known_error": "In our tests on over 100 crystals, our DFT code's and VASP's mean charges of an element differed by 0.01 e in the median, and by about 0.3 e at most, in perchlorates, where our DFT code's match a calculation with all the electrons."}, "notes": ["Sites are numbered by element in the order of the structure's list, and are given only where an element's atoms differ by 0.05 e or more.", "A Bader charge is not an oxidation state: in a salt it's usually smaller, and in an alloy it also counts how the atoms share the space.", "Our own script averages the atoms' charges, and gives any maximum of the density on a bond between two like atoms of a non-metal or metalloid to those atoms.", "Electrons between the atoms, as in an electride, count as an atom's unless the density has a maximum there."], "values": {"mean_charges_e": {"La": 1.41, "Mg": 0.52, "In": -2.28}, "charges_of_unlike_sites_e": {"Mg1": -0.8, "Mg2": -0.13, "Mg3": 1.02}, "mean_basin_volumes_Å3": {"La": 27.2, "Mg": 17.8, "In": 45.4}}, "structure": {"cell": {"a": 4.606, "c": 10.585}, "sites": [["La", "1a", 0, 0, 0], ["Mg", "1b", 0, 0, 0.5], ["Mg", "1d", 0.5, 0.5, 0.5], ["Mg", "4i", 0, 0.5, 0.294], ["In", "2h", 0.5, 0.5, 0.131]], "relaxed_in": "r²SCAN", "starting_structure": "a calculated one from the Alexandria database"}, "ground_state": {"method": "r²SCAN", "program": "our DFT code", "energy_above_hull_meV_per_atom": 17, "magnetic_order": "none"}, "run_times": {"this_property": ["Our DFT code, r²SCAN single point with Bader charges (9 atoms, 384 k-points): 20 s on 4 vCPUs (AMD EPYC)."]}}